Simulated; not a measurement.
{"property": "hyperfine couplings of a paramagnetic defect, as ESR and ENDOR would see them", "host": "wurtzite GaN", "formula": "GaN", "defect": "Ge on a site of Ga next to an interstitial F", "symbol": "Ge_Ga–F_i", "charge": 1, "spin_S": "1/2", "method": "Every coupling is calculated by DFT, and not measured, in the plane-wave PAW program VASP 6.6.1 (a patched build), with the tensors as in Szász, Hornos, Marsman and Gali (Phys. Rev. B 88, 075202). Each is under its method's name: the screened hybrid HSE06; DD-PBE0, an unscreened hybrid with a share of 1/ε∞ = 0.184 of exact exchange (with ε∞ from r²SCAN in our DFT code); the meta-GGA r²SCAN; or the GGA PBEsol. With less exact exchange a trapped carrier tends to spread further. The cell has 156 sites, on r²SCAN's lattice from our DFT code, with the Γ point alone, a cutoff of 405 eV and the PAW files F, Ga_d_GW, Ge_d_GW and N. The starting structure and the spin came from an earlier search over sites, shapes and spins, in r²SCAN and HSE06 in our DFT code. HSE06 relaxed it at that spin, aiming at forces under 0.05 eV/Å. Each method was then made self-consistent at that one structure and spin, from HSE06's orbitals. To show the one k-point's error, which is probably smaller in the hybrids, PBEsol was also run on a 2×2×2 Monkhorst–Pack mesh. The contact term includes VASP's perturbative term for the core's polarisation at F and N, which VASP finds with a GGA's potential in every method. It leaves out the frozen core's polarisation at Ga and Ge. The calculation is scalar-relativistic, with no spin–orbit coupling, and so has no g shift and no orbital term. It has no vibrations either. Nuclear spins, moments and abundances are from EasySpin's table, after Stone (IAEA INDC(NDS)-0658 and 0650).", "lab_check": "For nuclei other than transition-metal guests' own, the method passed its check against 73 measured couplings of 45 centres: HSE06's median error in a coupling's size was 7%, with 65 within 30%. DD-PBE0's was 7%, r²SCAN's 10% and PBEsol's 19%. HSE06's median error in 16 measured quadrupole couplings' sizes was 8%, and 58 of 71 centres had the point group of their source's model. Signs weren't checked, and many of the measured values were read from abstracts or from others' tables. Another 8 measured centres have no finished calculation.", "known_error": "In tests in HSE06 on a few centres, the largest coupling of the atom with the most spin changed by up to 7% in a cell twice as large (5 centres, in SiC, AlN, Si₃N₄ and HfO₂), by up to 3% with a higher cutoff and finer grids (9 centres), and by under 1% when relaxed further (10). In the first two of those tests, weaker couplings changed by up to 11% and 6%. All of those were at the Γ point. For five more centres in smaller cells of InGaZnO₄, In₂O₃ and ZnO, three of them at a mean-value point, the higher cutoff and finer grids changed none by over 4%. In narrower gaps the spin reaches further, and the errors are larger: for Se⁺ in Si, in PBEsol, 512 sites on a mesh changed the nearest Si's coupling by about 20%, and a weaker one by over a factor of two. Each PAW file was tested on a few small radicals or free ions, against all-electron X2C in PySCF in the same functional, with the coupling's operator by our own code. Each isotope below has VASP's error in a for the worst test with s-like spin, and for the worst with pure p or d spin, whose a comes from polarisation alone, where there was such a test. Those errors are percentages of the all-electron HSE06 value, and a positive one lies on the side away from zero. With p or d spin, much of r²SCAN's and PBEsol's difference from HSE06 in a is this error in the core's treatment, so b and the atoms' spins compare the functionals more fairly. The field gradients weren't tested in that way. Quadrupole couplings of B, Zn, Ga, Ge and In may be somewhat off. Searching 61 defects again, with three times the random moves, found a lower state at 7 of their 183 stable charges (4%).", "definitions": "Couplings are for H = S·A·I, with the state's whole spin S, and include the sign of the isotope's magnetic moment. The isotropic part a is the contact term. The axial part b is half of the dipolar principal value of largest size, so an axial tensor has a + 2b along its axis and a − b across it. At g = 2, 28.0 MHz splits a line by 1 mT. Vzz is the electric field gradient's principal value of largest size, and η is |Vxx − Vyy|/|Vzz|. In the methods other than HSE06, b and Vzz are from the principal values whose axes lie nearest to HSE06's. An atom's spin is the net spin, in electrons, of all the space that is nearer to it than to any other atom, so a vacancy's is shared among its neighbours. The parts by angular momentum are those within its PAW sphere, which misses much of a diffuse orbital and can take in some of a neighbour's. Places are in Å from the defect's middle. They and the axes are in the Cartesian frame of the primitive cell below. A small v is a vacancy.", "notes": ["In the search this charge was never the lowest, at any Fermi level in the gap, so it would be seen only out of equilibrium, as after light or irradiation."], "structure_in_HSE06": {"in_words": "One Ge lies on a 4-fold site of Ga, with 4 N at 1.89 to 1.91 Å and 1 F at 2.30 Å. One F lies between the sites, with 3 Ga at 1.87 to 2.42 Å, 3 N at 2.15 to 2.42 Å and 1 Ge at 2.30 Å. Those two atoms are 2.30 Å apart. Of the host's other atoms, these have drawn apart: Ga–N from 1.95 to 3.02 Å.", "atoms_as_element_x_y_z_spin": ["Ge -0.21 -1.04 -0.46 0.00", "F 0.21 1.04 0.46 0.07", "Ga 1.28 1.67 -0.94 0.00", "N -1.76 -0.17 -1.09 0.00", "N -0.24 -2.82 -1.07 0.00", "N 1.34 -0.27 -1.24 0.00", "N -0.24 -1.12 1.45 0.00", "N 1.43 1.75 2.08 0.81", "Ga -1.80 1.73 -0.44 0.00", "Ga 1.36 -0.18 2.21 -0.01", "Ga -0.29 2.64 2.22 -0.01", "N -0.30 2.70 -1.26 0.00", "N -1.88 1.73 1.53 0.00"]}, "spin_on_all_atoms_by_element": {"HSE06": {"F": 0.07, "Ga": -0.01, "Ge": 0.0, "N": 0.94}, "DD-PBE0": {"F": 0.07, "Ga": -0.01, "Ge": 0.0, "N": 0.94}, "r²SCAN": {"F": 0.07, "Ga": -0.01, "Ge": 0.0, "N": 0.94}, "PBEsol": {"F": 0.08, "Ga": 0.01, "Ge": 0.0, "N": 0.91}, "PBEsol on the mesh": {"F": 0.08, "Ga": 0.01, "Ge": 0.0, "N": 0.91}}, "isotopes": {"¹⁹F": {"I": "1/2", "γ/2π_MHz/T": 40.078, "natural_abundance_percent": 100.0, "tests_on_radicals": {"with s-like spin": {"all_electron_a_in_HSE06_MHz": 999, "VASP's_error_percent": {"HSE06": -1, "r²SCAN": 7, "PBEsol": 0}}, "with pure p spin": {"all_electron_a_in_HSE06_MHz": 153, "VASP's_error_percent": {"HSE06": 32, "r²SCAN": 205, "PBEsol": 59}}, "VASP's_error_in_b_in_HSE06_percent": 1}}, "⁷³Ge": {"I": "9/2", "γ/2π_MHz/T": -1.49, "Q_barn": -0.19, "natural_abundance_percent": 7.73, "tests_on_radicals": {"with s-like spin": {"all_electron_a_in_HSE06_MHz": -209, "VASP's_error_percent": {"HSE06": -3, "r²SCAN": -4, "PBEsol": 0}}, "with pure p spin": {"all_electron_a_in_HSE06_MHz": -60.2, "VASP's_error_percent": {"HSE06": -12, "r²SCAN": -18, "PBEsol": 1}}, "VASP's_error_in_b_in_HSE06_percent": -1}}, "¹⁴N": {"I": "1", "γ/2π_MHz/T": 3.078, "Q_barn": 0.02044, "natural_abundance_percent": 99.632, "tests_on_radicals": {"with s-like spin": {"all_electron_a_in_HSE06_MHz": 127, "VASP's_error_percent": {"HSE06": 2, "r²SCAN": 13, "PBEsol": 5}}, "with pure p spin": {"all_electron_a_in_HSE06_MHz": 26.2, "VASP's_error_percent": {"HSE06": 6, "r²SCAN": 67, "PBEsol": 22}}, "VASP's_error_in_b_in_HSE06_percent": 3}}, "⁶⁹Ga": {"I": "3/2", "γ/2π_MHz/T": 10.248, "Q_barn": 0.171, "natural_abundance_percent": 60.108, "tests_on_radicals": {"with s-like spin": {"all_electron_a_in_HSE06_MHz": 1783, "VASP's_error_percent": {"HSE06": -1, "r²SCAN": -3, "PBEsol": 0}}, "with pure p spin": {"all_electron_a_in_HSE06_MHz": -310, "VASP's_error_percent": {"HSE06": 22, "r²SCAN": 31, "PBEsol": 5}}, "VASP's_error_in_b_in_HSE06_percent": -2}}}, "about_the_shells": "No symmetry was imposed on the runs. The approximate point group has those of the crystal's operations that keep the nearby atoms within 0.07 Å (0.2 Å in a flexible network, if its bonds match), and the main spins and their couplings within 15%, in HSE06 or on a mesh if one was run. Spins and tensors are averaged over it, since the supercell and its k-point often have less symmetry than the defect. Where they split like nuclei by more than that, the group found is too low. A shell is the nuclei of one element that lie about as far from the defect's middle and whose principal values match within about 5% of the largest, by symmetry or by chance. Its values are their mean, and its place, neighbours and axis are those of one of them. Only the defect's own atoms, those with the most spin and the most strongly coupled are given, and none that lies nearly as close to the defect's image in the next cell. The values are for one frozen structure, whose spin can be gathered on fewer atoms than ESR finds. A real centre that hops or tunnels between like distortions shows their average, and one on another of the host's sites may differ.", "approximate_point_group": "C1", "shells": [{"nucleus": "¹⁹F", "count": 1, "role": "the defect's own", "place_Å": "0.21 1.04 0.46", "from_the_nearest_atom_with_the_most_spin_Å": 2.15, "neighbours": "1 Ga at 1.87 Å", "spin_on_each_atom": {"HSE06": 0.067, "DD-PBE0": 0.07, "r²SCAN": 0.071, "PBEsol": 0.08, "PBEsol on the mesh": 0.081}, "spin_in_its_sphere_in_HSE06": {"s": 0.003, "p": 0.058}, "isotropic_a_MHz": {"HSE06": 325, "DD-PBE0": 311, "r²SCAN": 331, "PBEsol": 262, "PBEsol on the mesh": 263}, "core's_part_of_a_in_HSE06_MHz": -86.5, "axial_b_MHz": {"HSE06": 132, "DD-PBE0": 137, "r²SCAN": 138, "PBEsol": 150, "PBEsol on the mesh": 151}, "principal_values_in_HSE06_MHz": [590, 193, 192], "axis_of_b_in_HSE06": "0.68 0.39 0.62"}, {"nucleus": "⁷³Ge", "count": 1, "role": "the defect's own", "place_Å": "-0.21 -1.04 -0.46", "from_the_nearest_atom_with_the_most_spin_Å": 4.11, "neighbours": "4 N at 1.89 to 1.91 Å", "spin_on_each_atom": {"HSE06": 0.0, "DD-PBE0": 0.0, "r²SCAN": 0.0, "PBEsol": 0.0, "PBEsol on the mesh": 0.0}, "isotropic_a_MHz": {"HSE06": 0.18, "DD-PBE0": 0.18, "r²SCAN": 0.18, "PBEsol": 0.11, "PBEsol on the mesh": 0.18}, "axial_b_MHz": {"HSE06": -0.06, "DD-PBE0": -0.06, "r²SCAN": -0.06, "PBEsol": -0.07, "PBEsol on the mesh": -0.06}, "principal_values_in_HSE06_MHz": [0.25, 0.22, 0.07], "axis_of_b_in_HSE06": "0.26 0.69 0.68", "quadrupole_coupling_eQVzz/h_MHz": {"HSE06": -12.5, "DD-PBE0": -12.3, "r²SCAN": -12.7, "PBEsol": -11.3, "PBEsol on the mesh": -11.2}, "η_in_HSE06": 0.08}, {"nucleus": "¹⁴N", "count": 1, "role": "the one with the most spin in HSE06", "place_Å": "1.43 1.75 2.08", "neighbours": "3 Ga at 1.89 to 1.95 Å and 1 F at 2.15 Å", "spin_on_each_atom": {"HSE06": 0.808, "DD-PBE0": 0.791, "r²SCAN": 0.789, "PBEsol": 0.709, "PBEsol on the mesh": 0.712}, "spin_in_its_sphere_in_HSE06": {"s": 0.022, "p": 0.542}, "isotropic_a_MHz": {"HSE06": 32.0, "DD-PBE0": 29.4, "r²SCAN": 58.1, "PBEsol": 23.9, "PBEsol on the mesh": 23.9}, "core's_part_of_a_in_HSE06_MHz": -40.0, "axial_b_MHz": {"HSE06": 39.1, "DD-PBE0": 38.5, "r²SCAN": 38.8, "PBEsol": 34.2, "PBEsol on the mesh": 34.4}, "principal_values_in_HSE06_MHz": [110, -7.14, -6.98], "axis_of_b_in_HSE06": "0.18 0.10 0.98", "quadrupole_coupling_eQVzz/h_MHz": {"HSE06": 4.05, "DD-PBE0": 3.95, "r²SCAN": 3.84, "PBEsol": 3.3, "PBEsol on the mesh": 3.32}, "η_in_HSE06": 0.04}, {"nucleus": "⁶⁹Ga", "count": 1, "place_Å": "3.07 2.69 2.20", "from_the_nearest_atom_with_the_most_spin_Å": 1.89, "neighbours": "4 N at 1.89 to 1.95 Å", "spin_on_each_atom": {"HSE06": -0.004, "DD-PBE0": -0.003, "r²SCAN": -0.005, "PBEsol": 0.001, "PBEsol on the mesh": 0.001}, "spin_in_its_sphere_in_HSE06": {"s": -0.006, "p": -0.01, "d": 0.011}, "isotropic_a_MHz": {"HSE06": -106, "DD-PBE0": -101, "r²SCAN": -108, "PBEsol": -88.2, "PBEsol on the mesh": -87.9}, "axial_b_MHz": {"HSE06": 2.13, "DD-PBE0": 2.16, "r²SCAN": 1.56, "PBEsol": 1.81, "PBEsol on the mesh": 1.91}, "principal_values_in_HSE06_MHz": [-108, -107, -101], "axis_of_b_in_HSE06": "0.84 0.48 -0.24", "quadrupole_coupling_eQVzz/h_MHz": {"HSE06": 18.0, "DD-PBE0": 18.0, "r²SCAN": 17.7, "PBEsol": 17.8, "PBEsol on the mesh": 17.8}, "η_in_HSE06": 0.41}, {"nucleus": "⁶⁹Ga", "count": 1, "place_Å": "1.36 -0.18 2.21", "from_the_nearest_atom_with_the_most_spin_Å": 1.94, "neighbours": "4 N at 1.94 to 2.00 Å", "spin_on_each_atom": {"HSE06": -0.007, "DD-PBE0": -0.006, "r²SCAN": -0.008, "PBEsol": -0.004, "PBEsol on the mesh": -0.004}, "spin_in_its_sphere_in_HSE06": {"s": -0.004, "p": -0.01, "d": 0.004}, "isotropic_a_MHz": {"HSE06": -76.5, "DD-PBE0": -71.8, "r²SCAN": -75.9, "PBEsol": -66.1, "PBEsol on the mesh": -64.8}, "axial_b_MHz": {"HSE06": -1.84, "DD-PBE0": -1.63, "r²SCAN": -2.26, "PBEsol": -1.3, "PBEsol on the mesh": -1.3}, "principal_values_in_HSE06_MHz": [-80.1, -75.4, -73.8], "axis_of_b_in_HSE06": "-0.10 1.00 -0.02", "quadrupole_coupling_eQVzz/h_MHz": {"HSE06": -18.1, "DD-PBE0": -17.9, "r²SCAN": -17.7, "PBEsol": -17.1, "PBEsol on the mesh": -17.2}, "η_in_HSE06": 0.44}, {"nucleus": "⁶⁹Ga", "count": 1, "place_Å": "-0.29 2.64 2.22", "from_the_nearest_atom_with_the_most_spin_Å": 1.95, "neighbours": "4 N at 1.94 to 1.96 Å", "spin_on_each_atom": {"HSE06": -0.007, "DD-PBE0": -0.006, "r²SCAN": -0.008, "PBEsol": -0.004, "PBEsol on the mesh": -0.004}, "spin_in_its_sphere_in_HSE06": {"s": -0.004, "p": -0.01, "d": 0.004}, "isotropic_a_MHz": {"HSE06": -72.0, "DD-PBE0": -67.7, "r²SCAN": -71.7, "PBEsol": -62.5, "PBEsol on the mesh": -61.7}, "axial_b_MHz": {"HSE06": -1.82, "DD-PBE0": -1.62, "r²SCAN": -2.25, "PBEsol": -1.32, "PBEsol on the mesh": -1.32}, "principal_values_in_HSE06_MHz": [-75.6, -70.9, -69.4], "axis_of_b_in_HSE06": "0.83 -0.56 0.00", "quadrupole_coupling_eQVzz/h_MHz": {"HSE06": 17.4, "DD-PBE0": 17.1, "r²SCAN": 16.9, "PBEsol": 15.7, "PBEsol on the mesh": 15.7}, "η_in_HSE06": 0.69}, {"nucleus": "⁶⁹Ga", "count": 1, "place_Å": "1.35 1.70 4.72", "from_the_nearest_atom_with_the_most_spin_Å": 2.65, "neighbours": "4 N at 1.95 to 1.97 Å", "spin_on_each_atom": {"HSE06": -0.001, "DD-PBE0": -0.001, "r²SCAN": -0.002, "PBEsol": 0.001, "PBEsol on the mesh": 0.001}, "spin_in_its_sphere_in_HSE06": {"s": -0.002, "p": -0.005, "d": 0.003}, "isotropic_a_MHz": {"HSE06": -34.1, "DD-PBE0": -31.0, "r²SCAN": -34.6, "PBEsol": -18.7, "PBEsol on the mesh": -18.3}, "axial_b_MHz": {"HSE06": 0.88, "DD-PBE0": 0.88, "r²SCAN": 0.77, "PBEsol": 1.06, "PBEsol on the mesh": 1.08}, "principal_values_in_HSE06_MHz": [-35.5, -34.4, -32.3], "axis_of_b_in_HSE06": "0.34 0.19 0.92", "quadrupole_coupling_eQVzz/h_MHz": {"HSE06": -3.06, "DD-PBE0": -3.05, "r²SCAN": -3.11, "PBEsol": -2.98, "PBEsol on the mesh": -2.97}, "η_in_HSE06": 0.84}, {"nucleus": "¹⁴N", "count": 1, "place_Å": "2.98 2.64 4.15", "from_the_nearest_atom_with_the_most_spin_Å": 2.74, "neighbours": "4 Ga at 1.94 to 1.97 Å", "spin_on_each_atom": {"HSE06": 0.076, "DD-PBE0": 0.08, "r²SCAN": 0.084, "PBEsol": 0.098, "PBEsol on the mesh": 0.097}, "spin_in_its_sphere_in_HSE06": {"s": 0.006, "p": 0.055}, "isotropic_a_MHz": {"HSE06": 14.1, "DD-PBE0": 13.7, "r²SCAN": 15.9, "PBEsol": 12.9, "PBEsol on the mesh": 12.6}, "core's_part_of_a_in_HSE06_MHz": -4.02, "axial_b_MHz": {"HSE06": 4.2, "DD-PBE0": 4.38, "r²SCAN": 4.6, "PBEsol": 5.1, "PBEsol on the mesh": 5.05}, "principal_values_in_HSE06_MHz": [22.5, 9.94, 9.82], "axis_of_b_in_HSE06": "0.54 0.31 0.78", "quadrupole_coupling_eQVzz/h_MHz": {"HSE06": 0.24, "DD-PBE0": 0.22, "r²SCAN": 0.22, "PBEsol": 0.13, "PBEsol on the mesh": 0.13}, "η_in_HSE06": 0.33}], "agreement_between_methods": {"about": "Each is against HSE06. The overlap is 1 − Σ|s − s′|/Σ(|s| + |s′|) over all atoms, and is 1 where their spins are the same. The counts and the mean are over the shells above that have a principal value of 5 MHz or more in HSE06, and the mean is of the changes' sizes, in the principal value whose axis lies nearest to that of HSE06's largest.", "DD-PBE0": {"overlap_of_the_atoms'_spins": 0.98, "shells_with_the_same_sign_of_a": "7 of 7", "same_strongest_shell": true, "mean_change_in_the_largest_principal_value_percent": 4}, "r²SCAN": {"overlap_of_the_atoms'_spins": 0.98, "shells_with_the_same_sign_of_a": "7 of 7", "same_strongest_shell": true, "mean_change_in_the_largest_principal_value_percent": 6}, "PBEsol": {"overlap_of_the_atoms'_spins": 0.9, "shells_with_the_same_sign_of_a": "7 of 7", "same_strongest_shell": true, "mean_change_in_the_largest_principal_value_percent": 16}}, "host_crystal": {"space_group": "P6_3mc", "primitive_cell_Å": ["3.1839 0.0000 0.0000", "-1.5920 2.7574 0.0000", "0.0000 0.0000 5.1846"], "supercell_matrix": [[3, -1, 1], [-2, -3, 2], [1, -2, -2]], "nearest_image_Å": 12.6}, "run_times": ["a rough start in PBEsol or PBEsol+U, an HSE06 relaxation, and the couplings in HSE06 and then in the three other methods, and in PBEsol on a mesh, in VASP (157 atoms): 9,257 s on 32 vCPUs (AMD EPYC)."]}